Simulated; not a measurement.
{"formula": "Sr3(PO4)2", "space_group": "Cmce", "property": "orbital make-up of the electronic states", "method": {"name": "r²SCAN, with Löwdin's projections of the states", "program": "our DFT code", "known_error": "In our tests on 61 crystals, our DFT code and VASP agreed within 0.05 eV on a centre and 1 point on a share nine times in ten, but another choice of orbitals often changes a share by 10 to 60% of itself, and typically moves a centre by 0.1 eV, or by 0.3 for an early metal's d and 0.7 for a metal's p."}, "notes": ["Our DFT code projects the states on free atoms' orbitals, made orthogonal by Löwdin's method, and our own script averages over energy, so counts and shares are approximate.", "A shell's centre is the mean energy of the middle 80% of its filled states, over all its element's atoms, and its marks are the means around their 10% and 90% points. Its count includes its share of the bonds, so a formally empty shell has one too.", "What a shell has below the lowest energy that is counted, as in the 2s bands of N, O and F, is left out, so its count can be short.", "Energies are from the valence-band top, and states are counted down to −12 eV. A shell may have gaps between its marks, so its centre is a mean and needn't be a level. Weight in a distant band can pull a mark far out, and the centre too.", "The shares of the highest filled and the lowest empty state are means over any states that are degenerate with them. Those within 0.3 eV can differ, since a flatter band nearby can outweigh that state.", "The empty d shell of Sr is projected on for the shares, and not for the counts.", "The d shell of Sr is wide enough to take in part of the neighbours' states, so its weight in the filled states can be too high.", "The remaining notes are on the crystal's structure and ground state.", "The gap in r²SCAN is typically 20 to 30% too narrow, by our tests."], "caution": "Some of these results are doubtful; see the notes after them.", "structure": {"cell": {"a": 16.487, "b": 11.308, "c": 8.294}, "sites": [["Sr", "8d", 0.1083, 0, 0], ["Sr", "16g", 0.1372, 0.168, 0.4524], ["P", "8e", 0.25, 0.4219, 0.25], ["P", "8f", 0, 0.2083, 0.7017], ["O", "8f", 0, 0.122, 0.5597], ["O", "8f", 0, 0.1396, 0.8644], ["O", "16g", 0.077, 0.2125, 0.1885], ["O", "16g", 0.1748, 0.0036, 0.7082], ["O", "16g", 0.2259, 0.1518, 0.8994]], "relaxed_in": "r²SCAN", "starting_structure": "a calculated one from the Open Quantum Materials Database"}, "values": {"filled_shells": {"P 3p": {"electrons_per_atom": 1.0, "centre_eV": -4.69, "lower_mark_eV": -5.1, "upper_mark_eV": -3.3}, "O 2p": {"electrons_per_atom": 5.1, "centre_eV": -2.4, "lower_mark_eV": -5.3, "upper_mark_eV": -0.5}}, "shares_within_0.3_eV_of_the_valence_band_top_percent": {"O 2p": 96, "Sr 4d": 2, "the rest": 2}, "shares_within_0.3_eV_of_the_conduction_band_bottom_percent": {"Sr 4d": 12, "O 2p": 2, "the rest": 85}, "shares_of_the_highest_filled_state_percent": {"O 2p": 96, "Sr 4d": 2, "the rest": 2}, "shares_of_the_lowest_empty_state_percent": {"Sr 4d": 8, "O 2p": 1, "the rest": 91}}, "ground_state": {"method": "r²SCAN", "program": "our DFT code", "energy_above_hull_meV_per_atom": 55, "magnetic_order": "none"}, "notes_on_the_results": {"notes": ["The rest of the states lies in shells that aren't named, such as most elements' outer s, or in no orbital, as between the atoms. At the conduction-band bottom it is so large that the named shells are a poor description. Most metals' empty p shells aren't projected on, so their neighbours' counts and shares take in part of that weight.", "The remaining notes are on the crystal's structure and ground state.", "The crystal lies 55 meV per atom above another structure of this formula, a measured one (COD 1529463) in space group R-3m."]}, "run_times": {"this_property": ["Our DFT code, r²SCAN single point with density of states, 2 runs (52 atoms, 3×3×3 k-mesh, 252-point k-mesh for the density of states): 2.6 to 2.7 min each on 16 vCPUs (Intel Xeon).", "Of these, the runs added for the analysis of the shells (methods run: r²SCAN) used 43 vCPU-minutes.", "Of these, the runs added for the analysis of the band edges (methods run: r²SCAN) used 41 vCPU-minutes.", "A calculation may also rest on runs that weren't added for it."]}}